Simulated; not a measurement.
{"formula": "RbCuF3", "space_group": "I4/mcm", "property": "relaxed structure and formation energy", "method": {"name": "r²SCAN+U (U = 3 eV on Cu)", "program": "dft", "known_error": "On oxides, oxysalts and halides of mono- and divalent Cu in our tests, each left out of the fit of its elements' energies, it missed measured formation enthalpies by 0.02 eV per atom on average. Its competing phases and elements may have used one too. Put on one zero, their energies agreed within 0.13 meV per atom in nine of ten, but about one magnetic run in fifty ended in another state."}, "notes": ["A learned potential took the relaxation's first steps, and DFT finished it. No distortion of lower symmetry was looked for, except any that an order of spins or orbitals brings, so the crystal may be unstable against one.", "The hull is built from a list of measured and predicted phases of these elements, in the same method. Most of those were relaxed by a learned potential and then loosely by DFT, which in a few left the potential's cell as it was.", "The energies of the metals with a U, and of O₂, F₂ and Cl₂, each have a shift that is fitted to measured formation enthalpies.", "A label such as F1 counts that element's sites, in the structure's order.", "The formation energy is relative to bcc Rb, Cu's fitted energy and F₂'s fitted energy.", "Its gap is called direct or indirect in the zone of the magnetic cell, which is twice as large as the crystal's primitive cell and folds its bands.", "In our tests on five chlorides and bromides, the gap in r²SCAN with a U was up to 1.5 eV too narrow. We have tested no fluoride, whose gap may be several eV too narrow.", "r²SCAN+U can choose the wrong magnetic order, or give one to a crystal that really has none."], "caution": "Some of these results are doubtful; see the notes after them.", "values": {"formation_energy_eV_per_atom": -2.406, "energy_above_hull_meV_per_atom": 0, "band_gap_eV": 2.88, "gap_is_direct": false, "least_direct_gap_eV": 2.9, "density_g_per_cm3": 4.82, "volume_Å3_per_atom": 14.19, "magnetic_order": "antiferromagnetic", "kind_of_order_is_decided_in_this_method": true, "net_moment_μB_per_formula_unit": 0.0, "dimensions_of_bonding": 3, "is_polar": false, "nearest_neighbours_Å": {"Cu–F": 1.88, "Rb–F": 2.91}, "neighbours": {"Rb": "12 F (8 at 2.91 and 4 at 2.99 Å) [RbF₁₂ cuboctahedron]", "Cu": "6 F (2 at 1.88, 2 at 1.98 and 2 at 2.35 Å) [CuF₆ octahedron, uneven bonds]", "F1": "2 Cu at 1.98 Å (180° apart) and 4 Rb at 2.99 Å", "F2": "2 Cu at 1.88 and 2.35 Å (180° apart) and 4 Rb at 2.91 Å"}, "shortest_distances_of_other_pairs_Å": {"Rb–Cu": 3.59, "Rb–Rb": 3.95, "Cu–Cu": 3.95}, "lowest_mixture_of_other_formulas": [{"formula": "Rb2CuF4", "space_group": "Cmce", "share_of_atoms": 0.7, "formation_energy_eV_per_atom": -2.571, "structure_is_by_analogy": true}, {"formula": "CuF2", "space_group": "P2_1/c", "share_of_atoms": 0.3, "formation_energy_eV_per_atom": -1.878, "structure_is_from": "the Materials Project"}], "energy_above_that_mixture_meV_per_atom": -43}, "structure": {"cell": {"a": 5.99, "c": 7.91}, "sites": [["Rb", "4a", 0, 0, 0.25], ["Cu", "4d", 0, 0.5, 0], ["F", "4b", 0, 0.5, 0.25], ["F", "8h", 0.2221, 0.7221, 0]], "relaxed_in": "r²SCAN+U (U = 3 eV on Cu)", "before_relaxation": {"source": "a calculated one from the Materials Project", "space_group": "I4/mcm", "cell": {"a": 5.999, "c": 7.871}, "sites": [["Rb", "4a", 0, 0, 0.25], ["Cu", "4d", 0, 0.5, 0], ["F", "4b", 0, 0.5, 0.25], ["F", "8h", 0.2211, 0.7211, 0]]}}, "notes_on_the_results": {"notes": ["Another structure of this formula, one built by analogy with a form of KCuF₃, in space group P4/mbm, lies 1 meV per atom above the crystal, which counts as a tie, and has nearly the same volume.", "The relaxed crystal is itself among the listed phases, one from the Materials Project, and the Materials Project or the COD lists a sample in its space group.", "Occupations of the d shells' natural orbitals, out of 1 for each spin, with U = 3 eV on Cu: Cu, majority 1.00 × 3, 0.99 × 2 and minority 1.00 × 3, 0.98, 0.23.", "The electrons with a U may settle in several states, and this is the lowest that a search found in this cell."]}, "run_times": {"relaxation_and_ground_state": ["r²SCAN+U single point, 14 runs: from 6 s (10 atoms, 75 k-points, light settings) to 21 s (20 atoms, 32 k-points, spin-polarised, light settings) on 4 vCPUs (AMD EPYC), summing to 2.8 min.", "r²SCAN+U single point (20 atoms, 150 k-points, spin-polarised): 14 s on 16 vCPUs (AMD EPYC).", "r²SCAN+U search for the lowest filling of the orbitals, 2 runs (spin-polarised, light settings): 9 s (10 atoms, 16 k-points) and 11 s (20 atoms, 8 k-points) on 4 vCPUs (AMD EPYC).", "r²SCAN+U relaxation (10 atoms, 75 k-points, spin-polarised, 5 steps): 13 s on 4 vCPUs (AMD EPYC).", "r²SCAN+U relaxation (20 atoms, 36 k-points, spin-polarised, 5 steps): 11 s on 16 vCPUs (AMD EPYC).", "r²SCAN+U single point with band energies, 3 runs (20 atoms, 150 k-points, spin-polarised): from 11 s (bands at 9 k-points) to 23 s (bands at 43 k-points) on 16 vCPUs (AMD EPYC), summing to 49 s.", "Together these used 33 vCPU-minutes."]}}